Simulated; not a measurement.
{"formula": "Ca2Pd5Zn2In", "space_group": "P4/mbm", "property": "relaxed structure and formation energy", "method": {"name": "r²SCAN", "program": "dft", "known_error": "On alloys and other crystals with few anions or none in our tests, it missed measured formation enthalpies by 0.05 eV per atom and volumes by 1.5% on average. Its competing phases and elements may have used any of our builds. Put on one zero, their energies agreed within 0.13 meV per atom in nine of ten, but about one magnetic run in fifty ended in another state."}, "notes": ["A learned potential took the relaxation's first steps, and DFT finished it. No distortion of lower symmetry was looked for, except any that an order of spins or orbitals brings, so the crystal may be unstable against one.", "The hull is built from a list of measured and predicted phases of these elements, in the same method. Most of those were relaxed by a learned potential and then loosely by DFT, which in a few left the potential's cell as it was.", "In our tests the cohesive energies of 22 transition metals missed by 0.4 eV per atom on average, and a compound carries its elements' errors in proportion.", "The states at the Fermi level are averaged over about 0.1 eV.", "A label such as Pd1 counts that element's sites, in the structure's order.", "Our list of phases has no other structure of this formula, so none was compared."], "values": {"formation_energy_eV_per_atom": -0.691, "energy_above_hull_meV_per_atom": 3, "cohesive_energy_eV_per_atom": 3.69, "band_gap_eV": 0.0, "states_at_fermi_level_per_eV_per_atom": 0.29, "unenhanced_sommerfeld_coefficient_mJ_per_K2_per_mol_of_atoms": 0.69, "density_g_per_cm3": 8.03, "volume_Å3_per_atom": 17.75, "magnetic_order": "none", "dimensions_of_bonding": 3, "is_polar": false, "nearest_neighbours_Å": {"Pd–Zn": 2.51, "Ca–Zn": 2.8, "Pd–In": 2.82}, "neighbours": {"Ca": "3 Zn (1 at 2.80 and 2 at 2.95 Å) and 10 Pd (2 at 3.05, 4 at 3.14 and 4 at 3.23 Å)", "Pd1": "4 Zn at 2.51 Å, 4 Pd at 2.94 Å and 4 Ca at 3.05 Å", "Pd2": "2 Zn at 2.55 Å (93° apart), 2 In at 2.82 Å, 4 Pd (1 at 2.94, 2 at 3.01 and 1 at 3.12 Å) and 4 Ca (2 at 3.14 and 2 at 3.23 Å)", "Zn": "6 Pd (2 at 2.51 and 4 at 2.55 Å) and 3 Ca (1 at 2.80 and 2 at 2.95 Å)", "In": "8 Pd at 2.82 Å [distorted cube]"}, "shortest_distances_of_other_pairs_Å": {"Zn–Zn": 3.39, "Ca–In": 3.61, "Ca–Ca": 3.71, "In–In": 3.71, "Zn–In": 3.88}, "lowest_mixture_of_other_formulas": [{"formula": "Ca2Pd3Zn", "space_group": "R-3m", "share_of_atoms": 0.45, "formation_energy_eV_per_atom": -0.733, "structure_is_from": "Alexandria"}, {"formula": "CaPd3In2", "space_group": "P6mm", "share_of_atoms": 0.3, "formation_energy_eV_per_atom": -0.715, "structure_is_from": "our own calculations"}, {"formula": "PdZn", "space_group": "P4/mmm", "share_of_atoms": 0.25, "formation_energy_eV_per_atom": -0.596, "structure_is_from": "the Materials Project"}], "energy_above_that_mixture_meV_per_atom": 3}, "structure": {"cell": {"a": 9.779, "c": 3.712}, "sites": [["Ca", "4g", 0.1751, 0.6751, 0], ["Pd", "2c", 0, 0.5, 0.5], ["Pd", "8j", 0.0675, 0.2069, 0.5], ["Zn", "4g", 0.3775, 0.8775, 0], ["In", "2a", 0, 0, 0]], "relaxed_in": "r²SCAN", "before_relaxation": {"source": "a calculated one from the Alexandria database", "space_group": "P4/mbm", "cell": {"a": 9.875, "c": 3.752}, "sites": [["Ca", "4g", 0.1751, 0.6751, 0], ["Pd", "2c", 0, 0.5, 0.5], ["Pd", "8j", 0.0663, 0.2065, 0.5], ["Zn", "4g", 0.3769, 0.8769, 0], ["In", "2a", 0, 0, 0]]}}, "notes_on_the_results": {"notes": ["The formation energy is relative to fcc Ca, fcc Pd (ferromagnetic in r²SCAN, unlike the real metal; the moments lower that metal by about 10 meV per Pd atom), hcp Zn and tetragonal In.", "No lower state came from starting with parallel spins.", "Its electrons could fill whole bands, but these overlap the next by at least 1.56 eV."]}, "run_times": {"relaxation_and_ground_state": ["The learned potential PET-MAD, first guess at the structure, which DFT may not use (20 atoms): 17 s on 4 vCPUs (AMD EPYC).", "r²SCAN single point, 4 runs (20 atoms): from 29 s (90 k-points, light settings) to 51 s (90 k-points, spin-polarised, light settings) on 4 vCPUs (Intel Xeon), summing to 2.8 min.", "r²SCAN single point (20 atoms, 252 k-points): 9 s on 16 vCPUs (AMD EPYC).", "r²SCAN relaxation, 2 runs (20 atoms, 5 steps): 11 s (108 k-points) and 17 s (252 k-points) on 16 vCPUs (AMD EPYC).", "r²SCAN single point with band energies (20 atoms, 126 k-points, bands at 87 k-points): 57 s on 16 vCPUs (Intel Xeon).", "Together these used 37 vCPU-minutes."]}}